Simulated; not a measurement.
{"formula": "Y2Si2O7", "space_group": "P-1", "property": "shifts of the vibrations at Γ with pressure", "method": {"name": "harmonic modes at Γ, from force constants by perturbation theory in r²SCAN, in cells with 2% less and more volume, with the shape and atoms relaxed", "program": "The DFT code, with our own scripts for the modes and their slopes", "known_error": "In our tests on 14 insulators without moments, half of 62 measured slopes, all under 10 cm⁻¹ per GPa, were met within 0.4, and nine in ten within 1.1."}, "notes": ["A Grüneisen parameter is −d ln ν/d ln V, and a slope is that times the frequency over the bulk modulus, both at zero pressure and 0 K.", "In our tests, two codes' Grüneisen parameters differed by up to 0.15 for lines above 170 cm⁻¹, and mostly by up to 0.4 for those from 90 to 150, and none under 90 was compared. For a line near 90 cm⁻¹ that pressure softens fast, they were −5.9 and −4.4.", "Polar modes are taken at their transverse frequencies.", "The cell's angles change too, so the axes' changes needn't add up to the volume's.", "The remaining notes are on the crystal's structure and ground state.", "A real form can lie above another if it is made at high pressure or temperature. DFT can also misrank two forms, as r²SCAN puts rutile above anatase, and hcp Co above bcc.", "The gap in r²SCAN is typically 20 to 30% too narrow, by our tests."], "caution": "The crystal's structure or ground state is in some doubt; see the notes after the results.", "values": {"highest_mode_slope_cm-1_per_GPa": 3.9, "highest_mode_gruneisen_parameter": 0.51, "least_gruneisen_parameter_of_modes_from_50_cm-1": -3.2, "modes": [{"frequency_cm-1": 55, "symmetry": "Ag", "allowed_in": "Raman", "gruneisen_parameter": -0.8, "slope_cm-1_per_GPa": -0.3, "kinetic_energy_and_motion": "Y 72%, O 19%"}, {"frequency_cm-1": 67, "symmetry": "Au", "allowed_in": "infrared", "gruneisen_parameter": -3.2, "slope_cm-1_per_GPa": -1.6, "kinetic_energy_and_motion": "Y 63%, O 33%"}, {"frequency_cm-1": 70, "symmetry": "Ag", "allowed_in": "Raman", "gruneisen_parameter": -0.5, "slope_cm-1_per_GPa": -0.2, "kinetic_energy_and_motion": "Y 64%, O 29%"}, {"frequency_cm-1": 79, "symmetry": "Au", "allowed_in": "infrared", "gruneisen_parameter": 0.1, "slope_cm-1_per_GPa": 0.0, "kinetic_energy_and_motion": "Y 66%, O 25%"}, {"frequency_cm-1": 85, "symmetry": "Ag", "allowed_in": "Raman", "gruneisen_parameter": 2.6, "slope_cm-1_per_GPa": 1.6, "kinetic_energy_and_motion": "Y 67%, O 25%"}, {"frequency_cm-1": 92, "symmetry": "Au", "allowed_in": "infrared", "gruneisen_parameter": 1.7, "slope_cm-1_per_GPa": 1.2, "kinetic_energy_and_motion": "Y 67%, O 25%"}, {"frequency_cm-1": 97, "symmetry": "Ag", "allowed_in": "Raman", "gruneisen_parameter": -0.4, "slope_cm-1_per_GPa": -0.3, "kinetic_energy_and_motion": "Y 69%, O 25%"}, {"frequency_cm-1": 107, "symmetry": "Au", "allowed_in": "infrared", "gruneisen_parameter": 0.6, "slope_cm-1_per_GPa": 0.5, "kinetic_energy_and_motion": "Y 56%, O 33%"}, {"frequency_cm-1": 109, "symmetry": "Ag", "allowed_in": "Raman", "gruneisen_parameter": 1.2, "slope_cm-1_per_GPa": 1.0, "kinetic_energy_and_motion": "Y 68%, O 24%"}, {"frequency_cm-1": 124, "symmetry": "Ag", "allowed_in": "Raman", "gruneisen_parameter": 2.1, "slope_cm-1_per_GPa": 1.9, "kinetic_energy_and_motion": "Y 77%, O 18%"}, {"frequency_cm-1": 131, "symmetry": "Au", "allowed_in": "infrared", "gruneisen_parameter": 1.5, "slope_cm-1_per_GPa": 1.4, "kinetic_energy_and_motion": "Y 66%, O 22%"}, {"frequency_cm-1": 133, "symmetry": "Ag", "allowed_in": "Raman", "gruneisen_parameter": 2.6, "slope_cm-1_per_GPa": 2.5, "kinetic_energy_and_motion": "O 44%, Y 34%, Si 22%"}, {"frequency_cm-1": 138, "symmetry": "Ag", "allowed_in": "Raman", "gruneisen_parameter": 0.9, "slope_cm-1_per_GPa": 0.9, "kinetic_energy_and_motion": "Y 52%, O 38%"}, {"frequency_cm-1": 140, "symmetry": "Au", "allowed_in": "infrared", "gruneisen_parameter": 1.6, "slope_cm-1_per_GPa": 1.7, "kinetic_energy_and_motion": "Y 60%, O 34%"}, {"frequency_cm-1": 141, "symmetry": "Ag", "allowed_in": "Raman", "gruneisen_parameter": 1.2, "slope_cm-1_per_GPa": 1.3, "kinetic_energy_and_motion": "Y 84%"}, {"frequency_cm-1": 153, "symmetry": "Au", "allowed_in": "infrared", "gruneisen_parameter": 0.6, "slope_cm-1_per_GPa": 0.7, "kinetic_energy_and_motion": "Y 57%, O 35%"}, {"frequency_cm-1": 156, "symmetry": "Ag", "allowed_in": "Raman", "gruneisen_parameter": 0.7, "slope_cm-1_per_GPa": 0.8, "kinetic_energy_and_motion": "Y 67%, O 21%"}, {"frequency_cm-1": 164, "symmetry": "Au", "allowed_in": "infrared", "gruneisen_parameter": 0.7, "slope_cm-1_per_GPa": 0.8, "kinetic_energy_and_motion": "O 45%, Y 44%"}, {"frequency_cm-1": 170, "symmetry": "Au", "allowed_in": "infrared", "gruneisen_parameter": 0.2, "slope_cm-1_per_GPa": 0.2, "kinetic_energy_and_motion": "Y 54%, O 35%"}, {"frequency_cm-1": 171, "symmetry": "Ag", "allowed_in": "Raman", "gruneisen_parameter": 0.81, "slope_cm-1_per_GPa": 1.0, "kinetic_energy_and_motion": "Y 44%, O 38%, Si 17%"}, {"frequency_cm-1": 178, "symmetry": "Ag", "allowed_in": "Raman", "gruneisen_parameter": 1.22, "slope_cm-1_per_GPa": 1.6, "kinetic_energy_and_motion": "O 52%, Y 35%"}, {"frequency_cm-1": 180, "symmetry": "Au", "allowed_in": "infrared", "gruneisen_parameter": 0.11, "slope_cm-1_per_GPa": 0.1, "kinetic_energy_and_motion": "O 52%, Y 38%"}, {"frequency_cm-1": 181, "symmetry": "Ag", "allowed_in": "Raman", "gruneisen_parameter": 1.15, "slope_cm-1_per_GPa": 1.5, "kinetic_energy_and_motion": "Y 63%, O 31%"}, {"frequency_cm-1": 192, "symmetry": "Au", "allowed_in": "infrared", "gruneisen_parameter": -0.22, "slope_cm-1_per_GPa": -0.3, "kinetic_energy_and_motion": "O 53%, Y 38%"}, {"frequency_cm-1": 193, "symmetry": "Ag", "allowed_in": "Raman", "gruneisen_parameter": 1.15, "slope_cm-1_per_GPa": 1.6, "kinetic_energy_and_motion": "O 61%, Y 25%"}, {"frequency_cm-1": 199, "symmetry": "Ag", "allowed_in": "Raman", "gruneisen_parameter": 0.86, "slope_cm-1_per_GPa": 1.3, "kinetic_energy_and_motion": "O 69%, Y 18%"}, {"frequency_cm-1": 202, "symmetry": "Au", "allowed_in": "infrared", "gruneisen_parameter": 0.92, "slope_cm-1_per_GPa": 1.4, "kinetic_energy_and_motion": "Y 58%, O 34%"}, {"frequency_cm-1": 209, "symmetry": "Ag", "allowed_in": "Raman", "gruneisen_parameter": 0.49, "slope_cm-1_per_GPa": 0.8, "kinetic_energy_and_motion": "O 69%, Y 16%, Si 15%"}, {"frequency_cm-1": 210, "symmetry": "Au", "allowed_in": "infrared", "gruneisen_parameter": 1.66, "slope_cm-1_per_GPa": 2.6, "kinetic_energy_and_motion": "O 59%, Y 31%"}, {"frequency_cm-1": 216, "symmetry": "Ag", "allowed_in": "Raman", "gruneisen_parameter": 0.85, "slope_cm-1_per_GPa": 1.4, "kinetic_energy_and_motion": "O 51%, Y 37%"}, {"frequency_cm-1": 217, "symmetry": "Au", "allowed_in": "infrared", "gruneisen_parameter": 1.48, "slope_cm-1_per_GPa": 2.4, "kinetic_energy_and_motion": "O 55%, Y 26%, Si 19%"}, {"frequency_cm-1": 224, "symmetry": "Au", "allowed_in": "infrared", "gruneisen_parameter": 0.95, "slope_cm-1_per_GPa": 1.6, "kinetic_energy_and_motion": "O 70%, Y 23%; bends Si₃O₁₀ groups"}, {"frequency_cm-1": 225, "symmetry": "Ag", "allowed_in": "Raman", "gruneisen_parameter": 1.51, "slope_cm-1_per_GPa": 2.5, "kinetic_energy_and_motion": "O 54%, Y 36%"}, {"frequency_cm-1": 235, "symmetry": "Au", "allowed_in": "infrared", "gruneisen_parameter": 1.4, "slope_cm-1_per_GPa": 2.4, "kinetic_energy_and_motion": "O 66%, Y 26%"}, {"frequency_cm-1": 239, "symmetry": "Ag", "allowed_in": "Raman", "gruneisen_parameter": 1.0, "slope_cm-1_per_GPa": 1.8, "kinetic_energy_and_motion": "O 72%, Y 19%"}, {"frequency_cm-1": 241, "symmetry": "Au", "allowed_in": "infrared", "gruneisen_parameter": 1.14, "slope_cm-1_per_GPa": 2.0, "kinetic_energy_and_motion": "O 67%, Y 26%"}, {"frequency_cm-1": 245, "symmetry": "Au", "allowed_in": "infrared", "gruneisen_parameter": 1.14, "slope_cm-1_per_GPa": 2.1, "kinetic_energy_and_motion": "O 47%, Y 46%"}, {"frequency_cm-1": 245, "symmetry": "Ag", "allowed_in": "Raman", "gruneisen_parameter": 0.61, "slope_cm-1_per_GPa": 1.1, "kinetic_energy_and_motion": "O 65%, Y 20%"}, {"frequency_cm-1": 250, "symmetry": "Ag", "allowed_in": "Raman", "gruneisen_parameter": 0.39, "slope_cm-1_per_GPa": 0.7, "kinetic_energy_and_motion": "O 80%"}, {"frequency_cm-1": 256, "symmetry": "Au", "allowed_in": "infrared", "gruneisen_parameter": 0.97, "slope_cm-1_per_GPa": 1.8, "kinetic_energy_and_motion": "O 81%"}, {"frequency_cm-1": 257, "symmetry": "Ag", "allowed_in": "Raman", "gruneisen_parameter": 1.14, "slope_cm-1_per_GPa": 2.2, "kinetic_energy_and_motion": "O 71%, Y 17%"}, {"frequency_cm-1": 265, "symmetry": "Au", "allowed_in": "infrared", "gruneisen_parameter": 0.88, "slope_cm-1_per_GPa": 1.7, "kinetic_energy_and_motion": "O 65%, Y 22%; stretches Y–O"}, {"frequency_cm-1": 268, "symmetry": "Au", "allowed_in": "infrared", "gruneisen_parameter": 1.33, "slope_cm-1_per_GPa": 2.6, "kinetic_energy_and_motion": "O 70%, Y 27%"}, {"frequency_cm-1": 272, "symmetry": "Ag", "allowed_in": "Raman", "gruneisen_parameter": 1.64, "slope_cm-1_per_GPa": 3.3, "kinetic_energy_and_motion": "O 65%, Y 26%; stretches Y–O"}, {"frequency_cm-1": 275, "symmetry": "Ag", "allowed_in": "Raman", "gruneisen_parameter": 1.87, "slope_cm-1_per_GPa": 3.8, "kinetic_energy_and_motion": "O 62%, Y 28%; stretches Y–O"}, {"frequency_cm-1": 279, "symmetry": "Au", "allowed_in": "infrared", "gruneisen_parameter": 1.17, "slope_cm-1_per_GPa": 2.4, "kinetic_energy_and_motion": "O 74%; stretches Y–O"}, {"frequency_cm-1": 281, "symmetry": "Ag", "allowed_in": "Raman", "gruneisen_parameter": 1.56, "slope_cm-1_per_GPa": 3.2, "kinetic_energy_and_motion": "O 68%, Y 21%; stretches Y–O"}, {"frequency_cm-1": 286, "symmetry": "Ag", "allowed_in": "Raman", "gruneisen_parameter": 0.89, "slope_cm-1_per_GPa": 1.9, "kinetic_energy_and_motion": "O 74%"}, {"frequency_cm-1": 291, "symmetry": "Au", "allowed_in": "infrared", "gruneisen_parameter": 1.45, "slope_cm-1_per_GPa": 3.1, "kinetic_energy_and_motion": "O 80%; bends Si₃O₁₀ groups"}, {"frequency_cm-1": 293, "symmetry": "Ag", "allowed_in": "Raman", "gruneisen_parameter": 1.34, "slope_cm-1_per_GPa": 2.9, "kinetic_energy_and_motion": "O 73%, Si 18%; stretches Y–O"}, {"frequency_cm-1": 295, "symmetry": "Ag", "allowed_in": "Raman", "gruneisen_parameter": 1.48, "slope_cm-1_per_GPa": 3.2, "kinetic_energy_and_motion": "O 72%; stretches Y–O"}, {"frequency_cm-1": 297, "symmetry": "Au", "allowed_in": "infrared", "gruneisen_parameter": 1.11, "slope_cm-1_per_GPa": 2.4, "kinetic_energy_and_motion": "O 73%, Si 17%; bends Si₃O₁₀ groups"}, {"frequency_cm-1": 299, "symmetry": "Au", "allowed_in": "infrared", "gruneisen_parameter": 1.24, "slope_cm-1_per_GPa": 2.7, "kinetic_energy_and_motion": "O 70%, Y 16%; stretches Y–O"}, {"frequency_cm-1": 299, "symmetry": "Au", "allowed_in": "infrared", "gruneisen_parameter": 1.67, "slope_cm-1_per_GPa": 3.7, "kinetic_energy_and_motion": "O 71%; stretches Y–O"}, {"frequency_cm-1": 307, "symmetry": "Ag", "allowed_in": "Raman", "gruneisen_parameter": 1.4, "slope_cm-1_per_GPa": 3.2, "kinetic_energy_and_motion": "O 66%, Y 20%; stretches Y–O"}, {"frequency_cm-1": 315, "symmetry": "Ag", "allowed_in": "Raman", "gruneisen_parameter": 1.64, "slope_cm-1_per_GPa": 3.8, "kinetic_energy_and_motion": "O 76%; bends Si₃O₁₀ groups"}, {"frequency_cm-1": 317, "symmetry": "Au", "allowed_in": "infrared", "gruneisen_parameter": 1.3, "slope_cm-1_per_GPa": 3.0, "kinetic_energy_and_motion": "O 72%, Si 15%"}, {"frequency_cm-1": 326, "symmetry": "Au", "allowed_in": "infrared", "gruneisen_parameter": 1.6, "slope_cm-1_per_GPa": 3.9, "kinetic_energy_and_motion": "O 72%; stretches Y–O"}, {"frequency_cm-1": 334, "symmetry": "Ag", "allowed_in": "Raman", "gruneisen_parameter": 0.93, "slope_cm-1_per_GPa": 2.3, "kinetic_energy_and_motion": "O 74%, Si 19%"}, {"frequency_cm-1": 349, "symmetry": "Au", "allowed_in": "infrared", "gruneisen_parameter": 0.97, "slope_cm-1_per_GPa": 2.5, "kinetic_energy_and_motion": "O 83%; bends Si₃O₁₀ groups"}, {"frequency_cm-1": 358, "symmetry": "Ag", "allowed_in": "Raman", "gruneisen_parameter": 0.94, "slope_cm-1_per_GPa": 2.5, "kinetic_energy_and_motion": "O 87%; bends Si₃O₁₀ groups"}, {"frequency_cm-1": 359, "symmetry": "Au", "allowed_in": "infrared", "gruneisen_parameter": 1.43, "slope_cm-1_per_GPa": 3.8, "kinetic_energy_and_motion": "O 80%; bends Si₃O₁₀ groups"}, {"frequency_cm-1": 367, "symmetry": "Ag", "allowed_in": "Raman", "gruneisen_parameter": 0.7, "slope_cm-1_per_GPa": 1.9, "kinetic_energy_and_motion": "O 85%; bends Si₃O₁₀ groups"}, {"frequency_cm-1": 369, "symmetry": "Au", "allowed_in": "infrared", "gruneisen_parameter": 0.88, "slope_cm-1_per_GPa": 2.4, "kinetic_energy_and_motion": "O 85%; bends Si₃O₁₀ groups"}, {"frequency_cm-1": 376, "symmetry": "Ag", "allowed_in": "Raman", "gruneisen_parameter": 0.93, "slope_cm-1_per_GPa": 2.6, "kinetic_energy_and_motion": "O 80%, Si 15%; bends Si₃O₁₀ groups"}, {"frequency_cm-1": 384, "symmetry": "Ag", "allowed_in": "Raman", "gruneisen_parameter": 1.11, "slope_cm-1_per_GPa": 3.2, "kinetic_energy_and_motion": "O 75%, Si 20%; bends Si₃O₁₀ groups"}, {"frequency_cm-1": 384, "symmetry": "Au", "allowed_in": "infrared", "gruneisen_parameter": 0.92, "slope_cm-1_per_GPa": 2.6, "kinetic_energy_and_motion": "O 80%, Si 17%; bends Si₃O₁₀ groups"}, {"frequency_cm-1": 395, "symmetry": "Ag", "allowed_in": "Raman", "gruneisen_parameter": 0.66, "slope_cm-1_per_GPa": 1.9, "kinetic_energy_and_motion": "O 80%, Si 17%; bends Si₃O₁₀ groups"}, {"frequency_cm-1": 402, "symmetry": "Au", "allowed_in": "infrared", "gruneisen_parameter": 0.66, "slope_cm-1_per_GPa": 2.0, "kinetic_energy_and_motion": "O 78%, Si 19%; bends Si₃O₁₀ groups"}, {"frequency_cm-1": 417, "symmetry": "Ag", "allowed_in": "Raman", "gruneisen_parameter": 0.32, "slope_cm-1_per_GPa": 1.0, "kinetic_energy_and_motion": "O 80%, Si 17%; stretches Y–O"}, {"frequency_cm-1": 419, "symmetry": "Au", "allowed_in": "infrared", "gruneisen_parameter": 0.49, "slope_cm-1_per_GPa": 1.5, "kinetic_energy_and_motion": "O 82%, Si 15%; stretches Y–O"}, {"frequency_cm-1": 446, "symmetry": "Ag", "allowed_in": "Raman", "gruneisen_parameter": 0.62, "slope_cm-1_per_GPa": 2.0, "kinetic_energy_and_motion": "O 76%, Si 20%; stretches Y–O"}, {"frequency_cm-1": 446, "symmetry": "Au", "allowed_in": "infrared", "gruneisen_parameter": 0.52, "slope_cm-1_per_GPa": 1.7, "kinetic_energy_and_motion": "O 82%, Si 17%; stretches Y–O"}, {"frequency_cm-1": 449, "symmetry": "Ag", "allowed_in": "Raman", "gruneisen_parameter": 0.73, "slope_cm-1_per_GPa": 2.4, "kinetic_energy_and_motion": "O 82%, Si 16%"}, {"frequency_cm-1": 453, "symmetry": "Au", "allowed_in": "infrared", "gruneisen_parameter": 0.41, "slope_cm-1_per_GPa": 1.4, "kinetic_energy_and_motion": "O 78%, Si 20%; bends Si₃O₁₀ groups"}, {"frequency_cm-1": 458, "symmetry": "Au", "allowed_in": "infrared", "gruneisen_parameter": 0.58, "slope_cm-1_per_GPa": 2.0, "kinetic_energy_and_motion": "O 75%, Si 23%; bends Si₃O₁₀ groups"}, {"frequency_cm-1": 463, "symmetry": "Ag", "allowed_in": "Raman", "gruneisen_parameter": 0.66, "slope_cm-1_per_GPa": 2.3, "kinetic_energy_and_motion": "O 75%, Si 23%; bends Si₃O₁₀ groups"}, {"frequency_cm-1": 480, "symmetry": "Au", "allowed_in": "infrared", "gruneisen_parameter": 0.61, "slope_cm-1_per_GPa": 2.2, "kinetic_energy_and_motion": "O 84%; bends Si₃O₁₀ groups"}, {"frequency_cm-1": 486, "symmetry": "Ag", "allowed_in": "Raman", "gruneisen_parameter": 0.74, "slope_cm-1_per_GPa": 2.7, "kinetic_energy_and_motion": "O 86%; bends Si₃O₁₀ groups"}, {"frequency_cm-1": 487, "symmetry": "Au", "allowed_in": "infrared", "gruneisen_parameter": 0.59, "slope_cm-1_per_GPa": 2.1, "kinetic_energy_and_motion": "O 77%, Si 21%; bends Si₃O₁₀ groups"}, {"frequency_cm-1": 496, "symmetry": "Ag", "allowed_in": "Raman", "gruneisen_parameter": 1.09, "slope_cm-1_per_GPa": 4.0, "kinetic_energy_and_motion": "O 86%; bends Si₃O₁₀ groups"}, {"frequency_cm-1": 504, "symmetry": "Au", "allowed_in": "infrared", "gruneisen_parameter": 0.47, "slope_cm-1_per_GPa": 1.8, "kinetic_energy_and_motion": "O 74%, Si 26%; bends Si₃O₁₀ groups"}, {"frequency_cm-1": 514, "symmetry": "Ag", "allowed_in": "Raman", "gruneisen_parameter": 0.43, "slope_cm-1_per_GPa": 1.6, "kinetic_energy_and_motion": "O 80%, Si 18%; bends Si₃O₁₀ groups"}, {"frequency_cm-1": 518, "symmetry": "Au", "allowed_in": "infrared", "gruneisen_parameter": 0.6, "slope_cm-1_per_GPa": 2.3, "kinetic_energy_and_motion": "O 79%, Si 19%; bends Si₃O₁₀ groups"}, {"frequency_cm-1": 522, "symmetry": "Ag", "allowed_in": "Raman", "gruneisen_parameter": 0.49, "slope_cm-1_per_GPa": 1.9, "kinetic_energy_and_motion": "O 80%, Si 18%; stretches Y–O"}, {"frequency_cm-1": 528, "symmetry": "Au", "allowed_in": "infrared", "gruneisen_parameter": 0.75, "slope_cm-1_per_GPa": 2.9, "kinetic_energy_and_motion": "O 76%, Si 22%; bends Si₃O₁₀ groups"}, {"frequency_cm-1": 531, "symmetry": "Au", "allowed_in": "infrared", "gruneisen_parameter": 0.3, "slope_cm-1_per_GPa": 1.2, "kinetic_energy_and_motion": "O 75%, Si 23%; bends Si₃O₁₀ groups"}, {"frequency_cm-1": 534, "symmetry": "Ag", "allowed_in": "Raman", "gruneisen_parameter": 0.52, "slope_cm-1_per_GPa": 2.0, "kinetic_energy_and_motion": "O 76%, Si 23%; bends Si₃O₁₀ groups"}, {"frequency_cm-1": 544, "symmetry": "Ag", "allowed_in": "Raman", "gruneisen_parameter": 0.41, "slope_cm-1_per_GPa": 1.6, "kinetic_energy_and_motion": "O 74%, Si 23%; bends Si₃O₁₀ groups"}, {"frequency_cm-1": 548, "symmetry": "Au", "allowed_in": "infrared", "gruneisen_parameter": 0.59, "slope_cm-1_per_GPa": 2.4, "kinetic_energy_and_motion": "O 76%, Si 23%; bends SiO₄ groups"}, {"frequency_cm-1": 550, "symmetry": "Au", "allowed_in": "infrared", "gruneisen_parameter": 0.6, "slope_cm-1_per_GPa": 2.5, "kinetic_energy_and_motion": "O 79%, Si 18%; bends Si₃O₁₀ groups"}, {"frequency_cm-1": 554, "symmetry": "Ag", "allowed_in": "Raman", "gruneisen_parameter": 0.56, "slope_cm-1_per_GPa": 2.3, "kinetic_energy_and_motion": "O 79%, Si 19%; stretches Y–O"}, {"frequency_cm-1": 564, "symmetry": "Ag", "allowed_in": "Raman", "gruneisen_parameter": 0.45, "slope_cm-1_per_GPa": 1.9, "kinetic_energy_and_motion": "O 80%, Si 18%; stretches Y–O"}, {"frequency_cm-1": 566, "symmetry": "Au", "allowed_in": "infrared", "gruneisen_parameter": 0.63, "slope_cm-1_per_GPa": 2.6, "kinetic_energy_and_motion": "O 80%, Si 19%; stretches Y–O"}, {"frequency_cm-1": 577, "symmetry": "Ag", "allowed_in": "Raman", "gruneisen_parameter": 0.77, "slope_cm-1_per_GPa": 3.3, "kinetic_energy_and_motion": "O 79%, Si 19%; bends Si₃O₁₀ groups"}, {"frequency_cm-1": 586, "symmetry": "Ag", "allowed_in": "Raman", "gruneisen_parameter": 0.57, "slope_cm-1_per_GPa": 2.5, "kinetic_energy_and_motion": "O 79%, Si 19%; bends Si₃O₁₀ groups"}, {"frequency_cm-1": 599, "symmetry": "Au", "allowed_in": "infrared", "gruneisen_parameter": 0.66, "slope_cm-1_per_GPa": 2.9, "kinetic_energy_and_motion": "O 83%; bends Si₃O₁₀ groups"}, {"frequency_cm-1": 686, "symmetry": "Au", "allowed_in": "infrared", "gruneisen_parameter": 0.7, "slope_cm-1_per_GPa": 3.5, "kinetic_energy_and_motion": "Si 51%, O 49%; stretches Si–O"}, {"frequency_cm-1": 686, "symmetry": "Ag", "allowed_in": "Raman", "gruneisen_parameter": 0.74, "slope_cm-1_per_GPa": 3.8, "kinetic_energy_and_motion": "O 50%, Si 50%; stretches Si–O"}, {"frequency_cm-1": 714, "symmetry": "Au", "allowed_in": "infrared", "gruneisen_parameter": 0.63, "slope_cm-1_per_GPa": 3.3, "kinetic_energy_and_motion": "O 67%, Si 32%; stretches Si–O symmetrically"}, {"frequency_cm-1": 725, "symmetry": "Ag", "allowed_in": "Raman", "gruneisen_parameter": 0.64, "slope_cm-1_per_GPa": 3.5, "kinetic_energy_and_motion": "O 71%, Si 29%; stretches Si–O symmetrically"}, {"frequency_cm-1": 829, "symmetry": "Ag", "allowed_in": "Raman", "gruneisen_parameter": 0.73, "slope_cm-1_per_GPa": 4.5, "kinetic_energy_and_motion": "O 80%, Si 20%; stretches Si–O"}, {"frequency_cm-1": 841, "symmetry": "Au", "allowed_in": "infrared", "gruneisen_parameter": 1.0, "slope_cm-1_per_GPa": 6.2, "kinetic_energy_and_motion": "O 68%, Si 32%; stretches Si–O antisymmetrically"}, {"frequency_cm-1": 843, "symmetry": "Au", "allowed_in": "infrared", "gruneisen_parameter": 0.76, "slope_cm-1_per_GPa": 4.7, "kinetic_energy_and_motion": "O 80%, Si 19%; stretches Si–O"}, {"frequency_cm-1": 847, "symmetry": "Au", "allowed_in": "infrared", "gruneisen_parameter": 0.7, "slope_cm-1_per_GPa": 4.4, "kinetic_energy_and_motion": "O 75%, Si 25%; stretches Si–O"}, {"frequency_cm-1": 860, "symmetry": "Ag", "allowed_in": "Raman", "gruneisen_parameter": 1.02, "slope_cm-1_per_GPa": 6.5, "kinetic_energy_and_motion": "O 70%, Si 30%; stretches Si–O antisymmetrically"}, {"frequency_cm-1": 868, "symmetry": "Ag", "allowed_in": "Raman", "gruneisen_parameter": 0.55, "slope_cm-1_per_GPa": 3.6, "kinetic_energy_and_motion": "O 79%, Si 21%; stretches Si–O"}, {"frequency_cm-1": 874, "symmetry": "Au", "allowed_in": "infrared", "gruneisen_parameter": 0.5, "slope_cm-1_per_GPa": 3.2, "kinetic_energy_and_motion": "O 73%, Si 27%; stretches Si–O"}, {"frequency_cm-1": 886, "symmetry": "Ag", "allowed_in": "Raman", "gruneisen_parameter": 0.59, "slope_cm-1_per_GPa": 3.9, "kinetic_energy_and_motion": "O 67%, Si 33%; stretches Si–O antisymmetrically"}, {"frequency_cm-1": 899, "symmetry": "Ag", "allowed_in": "Raman", "gruneisen_parameter": 0.71, "slope_cm-1_per_GPa": 4.7, "kinetic_energy_and_motion": "O 88%; stretches Si–O"}, {"frequency_cm-1": 900, "symmetry": "Au", "allowed_in": "infrared", "gruneisen_parameter": 0.66, "slope_cm-1_per_GPa": 4.4, "kinetic_energy_and_motion": "O 84%, Si 16%; stretches Si–O"}, {"frequency_cm-1": 909, "symmetry": "Au", "allowed_in": "infrared", "gruneisen_parameter": 0.55, "slope_cm-1_per_GPa": 3.7, "kinetic_energy_and_motion": "O 81%, Si 19%; stretches Si–O"}, {"frequency_cm-1": 915, "symmetry": "Ag", "allowed_in": "Raman", "gruneisen_parameter": 0.6, "slope_cm-1_per_GPa": 4.0, "kinetic_energy_and_motion": "O 73%, Si 27%; stretches Si–O"}, {"frequency_cm-1": 937, "symmetry": "Au", "allowed_in": "infrared", "gruneisen_parameter": 0.82, "slope_cm-1_per_GPa": 5.7, "kinetic_energy_and_motion": "O 65%, Si 35%; stretches Si–O antisymmetrically"}, {"frequency_cm-1": 944, "symmetry": "Ag", "allowed_in": "Raman", "gruneisen_parameter": 0.73, "slope_cm-1_per_GPa": 5.1, "kinetic_energy_and_motion": "O 62%, Si 37%; stretches Si–O"}, {"frequency_cm-1": 947, "symmetry": "Ag", "allowed_in": "Raman", "gruneisen_parameter": 0.85, "slope_cm-1_per_GPa": 6.0, "kinetic_energy_and_motion": "O 64%, Si 36%; stretches Si–O antisymmetrically"}, {"frequency_cm-1": 949, "symmetry": "Au", "allowed_in": "infrared", "gruneisen_parameter": 0.73, "slope_cm-1_per_GPa": 5.1, "kinetic_energy_and_motion": "O 63%, Si 37%; stretches Si–O"}, {"frequency_cm-1": 964, "symmetry": "Au", "allowed_in": "infrared", "gruneisen_parameter": 0.72, "slope_cm-1_per_GPa": 5.2, "kinetic_energy_and_motion": "O 59%, Si 41%; stretches Si–O antisymmetrically"}, {"frequency_cm-1": 967, "symmetry": "Ag", "allowed_in": "Raman", "gruneisen_parameter": 0.74, "slope_cm-1_per_GPa": 5.3, "kinetic_energy_and_motion": "O 59%, Si 41%; stretches Si–O antisymmetrically"}, {"frequency_cm-1": 973, "symmetry": "Ag", "allowed_in": "Raman", "gruneisen_parameter": 0.7, "slope_cm-1_per_GPa": 5.0, "kinetic_energy_and_motion": "O 59%, Si 41%; stretches Si–O antisymmetrically"}, {"frequency_cm-1": 976, "symmetry": "Au", "allowed_in": "infrared", "gruneisen_parameter": 0.58, "slope_cm-1_per_GPa": 4.2, "kinetic_energy_and_motion": "O 65%, Si 35%; stretches Si–O antisymmetrically"}, {"frequency_cm-1": 980, "symmetry": "Ag", "allowed_in": "Raman", "gruneisen_parameter": 0.44, "slope_cm-1_per_GPa": 3.2, "kinetic_energy_and_motion": "O 76%, Si 24%; stretches Si–O antisymmetrically"}, {"frequency_cm-1": 981, "symmetry": "Ag", "allowed_in": "Raman", "gruneisen_parameter": 0.62, "slope_cm-1_per_GPa": 4.5, "kinetic_energy_and_motion": "O 60%, Si 40%; stretches Si–O antisymmetrically"}, {"frequency_cm-1": 991, "symmetry": "Au", "allowed_in": "infrared", "gruneisen_parameter": 0.59, "slope_cm-1_per_GPa": 4.3, "kinetic_energy_and_motion": "O 67%, Si 33%; stretches Si–O antisymmetrically"}, {"frequency_cm-1": 997, "symmetry": "Au", "allowed_in": "infrared", "gruneisen_parameter": 0.82, "slope_cm-1_per_GPa": 6.0, "kinetic_energy_and_motion": "O 60%, Si 40%; stretches Si–O antisymmetrically"}, {"frequency_cm-1": 1008, "symmetry": "Au", "allowed_in": "infrared", "gruneisen_parameter": 0.76, "slope_cm-1_per_GPa": 5.7, "kinetic_energy_and_motion": "O 62%, Si 37%; stretches Si–O"}, {"frequency_cm-1": 1017, "symmetry": "Ag", "allowed_in": "Raman", "gruneisen_parameter": 0.68, "slope_cm-1_per_GPa": 5.1, "kinetic_energy_and_motion": "O 59%, Si 41%; stretches Si–O antisymmetrically"}, {"frequency_cm-1": 1023, "symmetry": "Ag", "allowed_in": "Raman", "gruneisen_parameter": 0.82, "slope_cm-1_per_GPa": 6.2, "kinetic_energy_and_motion": "O 63%, Si 37%; stretches Si–O"}, {"frequency_cm-1": 1041, "symmetry": "Au", "allowed_in": "infrared", "gruneisen_parameter": 0.51, "slope_cm-1_per_GPa": 3.9, "kinetic_energy_and_motion": "O 62%, Si 38%; stretches Si–O antisymmetrically"}], "bulk_modulus_GPa": 135, "percent_change_of_axes_for_1_percent_of_volume": {"a": 0.29, "b": 0.33, "c": 0.38}}, "measured": ["Measured on Y2Si2O7 (γ, P21/c): bulk modulus 112 GPa (ceramic)."], "structure": {"cell": {"a": 6.608, "b": 6.637, "c": 12.031, "alpha": 94.32, "beta": 91.03, "gamma": 91.83}, "sites": [["Y", "2i", 0.0496, 0.328, 0.1155], ["Y", "2i", 0.1168, 0.0909, 0.3584], ["Y", "2i", 0.3278, 0.8264, 0.1086], ["Y", "2i", 0.3693, 0.219, 0.6332], ["Si", "2i", 0.1442, 0.6262, 0.3808], ["Si", "2i", 0.1549, 0.1486, 0.8844], ["Si", "2i", 0.3775, 0.7251, 0.5947], ["Si", "2i", 0.4882, 0.6659, 0.8247], ["O", "2i", -0.0001, 0.6671, 0.0816], ["O", "2i", 0.0026, 0.9858, 0.8145], ["O", "2i", 0.0372, 0.2283, 0.5753], ["O", "2i", 0.0738, 0.4176, 0.3122], ["O", "2i", 0.2274, 0.9041, 0.6233], ["O", "2i", 0.2318, 0.0841, 0.0041], ["O", "2i", 0.288, 0.7811, 0.3136], ["O", "2i", 0.2863, 0.5741, 0.4897], ["O", "2i", 0.3003, 0.7058, 0.9057], ["O", "2i", 0.3478, 0.212, 0.8141], ["O", "2i", 0.3548, 0.488, 0.1261], ["O", "2i", 0.3823, 0.1373, 0.2114], ["O", "2i", 0.402, 0.569, 0.6947], ["O", "2i", 0.4142, 0.1732, 0.447]], "relaxed_in": "r²SCAN", "starting_structure": "a measured one from the Crystallography Open Database"}, "ground_state": {"method": "r²SCAN", "program": "dft", "energy_above_hull_meV_per_atom": 7, "magnetic_order": "none"}, "notes_on_the_results": {"notes": ["A separate calculation of its harmonic spectrum, by frozen waves, found no imaginary mode at its own wavevectors.", "The remaining notes are on the crystal's structure and ground state.", "The crystal lies 7 meV per atom above another structure of this formula, a measured one (COD 2013549) in space group C2/m."]}, "run_times": {"this_property": ["r²SCAN relaxation in a fixed cell, 11 runs (44 atoms, 90 k-points): from 59 s (3 steps) to 2.9 min (7 steps) on 16 vCPUs (AMD EPYC), summing to 20 min.", "r²SCAN DFPT Γ-point phonons with their ground state, 3 runs (44 atoms, 18 k-points): 2.5 to 3.2 min each on 16 vCPUs (Intel Xeon), summing to 8.4 min.", "Together these used 7.6 vCPU-hours."]}}